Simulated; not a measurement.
{"material": "amorphous Hf₆₀Y₄₀ oxide", "family": "amorphous high-κ oxides", "design": {"base": "Hf", "second": "Y", "second_percent": 40, "third": null, "third_percent": 0, "fourth": null, "fourth_percent": 0, "nitrogen": 0}, "nominal_atomic_percent": {"Hf": 21.43, "O": 64.29, "Y": 14.29}, "method": "One cell of this glass, which learned potentials quenched from the melt and DFT then relaxed. One cell's values scatter about the glass's. Springs kept the hot anions from pairing. So fast a quench leaves more disorder than a real glass has, and the composition may really crystallise or unmix. VASP then calculated the cells in r²SCAN+rVV10 at one k-point, without spin. A cell counts as relaxed if no force is over 0.15 eV/Å. A learned potential proposes how the ions follow a strain or a field, and directions in which it slides are pinned. That can leave one cell's modulus a fifth too high. The moduli are Voigt's averages, an upper bound. Neighbours are counted within 1.32 times the cation's usual distance to its three nearest anions, and their means are over the cations. The mean bond length averages each kind of bond's median. The formation energy is from the elements' crystals and molecules, whose runs had their own cutoff and k-meshes, with no correction. The electrons' responses are plain r²SCAN's. The spectrum is of independent electrons on a finer mesh, with the empty bands raised by HSE06's shift. Tauc's line is fitted where α is 30,000 to 200,000 per cm, and no gap is given where it ends well below the cells' lowest transitions. The index is at 633 nm, from ε∞ in a finite field, with that spectrum's dispersion.", "check_against_measurements": {"summary": "Against measurements on dense films and bulk glasses of oxides and oxynitrides, this method's mean error, and its root-mean-square error in a change, were: density 1% low and 5% (45 cases); Young's modulus 18% low and 21% (29 cases); index 1% high and 3% (34 cases); dielectric constant κ 3% low and 37% (76 cases); Tauc gap 13% low and 23% (31 cases, and 1 with no value). Over amorphous materials of all sorts, they were 1% high and 2% for 50 bond lengths, and 1% high and 13% for 53 coordination numbers. No formation energy or thermal conductivity was compared.", "properties": {"density": {"bar": "met", "least_change_taken_as_resolved": "12%"}, "Young's modulus": {"bar": "missed, with an error in a change of 21% (23% among films), against a bar of 11% and 64% for predicting no change", "least_change_taken_as_resolved": "26%"}, "refractive index": {"bar": "missed, with an error in a change of 4.1% among films, against a bar of 3.5% and 19% for predicting no change", "least_change_taken_as_resolved": "7%"}, "dielectric constant κ": {"bar": "missed, with an error in a change of 37% (45% among films), against a bar of 15% and 90% for predicting no change", "least_change_taken_as_resolved": "57%"}, "Tauc gap": {"bar": "missed, with an error in a change of 23%, against a bar of 9% and 39% for predicting no change", "least_change_taken_as_resolved": "26%"}, "mean bond length": {"bar": "missed, with an error in a change of 2.7% among films, against a bar of 2% and 22% for predicting no change", "least_change_taken_as_resolved": "4%"}, "mean coordination number": {"bar": "missed, with an error in a change of 13% (15% among films), against a bar of 10% and 69% for predicting no change", "least_change_taken_as_resolved": "17%"}}}, "atoms_in_the_cell": {"Hf": 21, "O": 63, "Y": 14}, "density_g_per_cm3": 7.926, "youngs_modulus_gpa": 125.846, "mean_coordination": 6.457, "mean_bond_length_angstrom": 2.195, "formation_energy_ev_per_atom": -3.79, "static_dielectric_constant": 20.985, "refractive_index": 2.063, "tauc_gap_ev": 5.384, "bulk_modulus_gpa": 114.843, "shear_modulus_gpa": 47.764, "electronic_dielectric_constant": 4.136, "hse06_gap_between_levels_at_gamma_ev": 5.231, "failures": [], "structure_from_the_learned_potential": {"cubic_cell_side_angstrom": 10.811, "positions_angstrom": {"Hf": [[2.581, 1.342, 3.695], [0.728, 10.71, 7.188], [7.324, 10.472, 8.519], [3.884, 6.692, 2.927], [4.856, 1.796, 0.949], [0.745, 2.01, 9.696], [2.303, 5.058, 0.396], [2.262, 8.003, 8.313], [0.746, 6.116, 4.974], [4.956, 7.754, 10.059], [9.413, 8.214, 7.698], [5.752, 3.983, 4.035], [2.678, 9.863, 0.851], [5.262, 0.96, 5.522], [5.614, 4.772, 0.587], [7.716, 6.075, 9.388], [0.461, 5.478, 8.181], [0.323, 7.114, 1.884], [2.335, 2.877, 6.936], [5.119, 9.681, 2.895], [7.442, 6.857, 3.071]], "O": [[4.248, 7.511, 7.947], [6.762, 2.29, 5.038], [0.708, 3.518, 8.089], [0.407, 8.98, 8.359], [1.844, 6.228, 9.484], [5.875, 4.784, 6.115], [0.294, 5.41, 0.671], [7.048, 1.669, 7.992], [9.395, 0.895, 4.696], [3.504, 4.326, 7.611], [5.784, 5.816, 2.366], [10.551, 5.106, 3.586], [9.718, 6.44, 9.035], [1.214, 0.476, 0.139], [6.836, 7.368, 10.72], [10.119, 1.047, 8.079], [9.34, 2.576, 2.656], [4.108, 5.093, 4.147], [1.312, 2.481, 2.771], [4.739, 8.99, 0.924], [5.632, 5.538, 9.447], [3.2, 8.71, 2.719], [2.553, 9.614, 7.016], [8.094, 7.63, 4.821], [1.714, 6.561, 6.974], [5.839, 9.523, 9.385], [8.576, 9.0, 9.306], [8.308, 9.722, 6.777], [9.994, 2.587, 0.027], [2.008, 1.195, 8.223], [3.93, 0.706, 10.437], [10.147, 6.399, 6.5], [0.219, 7.829, 3.791], [1.058, 8.618, 0.938], [0.071, 9.435, 5.819], [4.266, 1.861, 7.108], [6.515, 10.439, 4.426], [3.101, 9.006, 9.822], [4.23, 2.392, 4.363], [9.404, 3.629, 6.016], [6.854, 8.649, 2.49], [9.053, 6.825, 1.907], [1.51, 1.426, 5.589], [7.579, 4.981, 3.972], [3.62, 0.54, 2.127], [7.761, 4.687, 0.203], [2.079, 6.061, 2.249], [7.784, 4.332, 8.273], [5.671, 10.377, 7.003], [1.536, 4.271, 5.572], [8.999, 10.407, 2.209], [1.951, 3.334, 10.376], [5.182, 7.792, 4.292], [3.885, 10.555, 4.595], [7.53, 7.113, 7.541], [5.827, 2.916, 10.281], [6.162, 0.358, 1.74], [7.808, 0.535, 10.273], [2.586, 7.003, 4.693], [1.23, 10.625, 3.219], [4.044, 6.314, 0.547], [3.947, 3.754, 1.126], [6.235, 3.042, 2.244]], "Y": [[8.025, 2.623, 9.854], [2.069, 9.131, 4.629], [7.587, 9.49, 0.628], [9.454, 4.439, 1.625], [3.995, 10.776, 8.455], [5.556, 3.615, 8.036], [8.62, 1.772, 6.473], [6.399, 8.575, 5.962], [10.719, 3.023, 4.408], [3.878, 5.927, 6.212], [10.692, 0.942, 1.814], [8.104, 5.346, 6.102], [7.629, 1.324, 3.123], [9.369, 9.519, 4.28]]}}, "structure_relaxed_by_dft": {"cubic_cell_side_angstrom": 10.793, "positions_angstrom": {"Hf": [[2.581, 1.345, 3.696], [0.732, 10.712, 7.165], [7.32, 10.445, 8.507], [3.872, 6.693, 2.899], [4.839, 1.801, 0.948], [0.747, 2.0, 9.688], [2.29, 5.057, 0.393], [2.25, 7.991, 8.292], [0.744, 6.12, 4.958], [4.948, 7.727, 10.028], [9.423, 8.205, 7.673], [5.734, 3.981, 4.016], [2.691, 9.846, 0.85], [5.266, 0.961, 5.518], [5.607, 4.766, 0.58], [7.707, 6.072, 9.362], [0.459, 5.46, 8.147], [0.306, 7.107, 1.872], [2.331, 2.874, 6.928], [5.115, 9.675, 2.902], [7.415, 6.844, 3.067]], "O": [[4.254, 7.525, 7.891], [6.76, 2.295, 5.03], [0.706, 3.496, 8.08], [0.415, 8.973, 8.357], [1.842, 6.211, 9.448], [5.865, 4.781, 6.075], [0.282, 5.399, 0.662], [7.022, 1.663, 7.983], [9.384, 0.899, 4.708], [3.496, 4.329, 7.592], [5.77, 5.802, 2.362], [10.541, 5.1, 3.567], [9.711, 6.415, 9.017], [1.237, 0.474, 0.148], [6.823, 7.341, 10.712], [10.098, 1.05, 8.077], [9.325, 2.558, 2.651], [4.087, 5.084, 4.115], [1.318, 2.48, 2.756], [4.752, 8.941, 0.943], [5.616, 5.547, 9.419], [3.196, 8.713, 2.721], [2.542, 9.61, 6.996], [8.064, 7.591, 4.83], [1.707, 6.568, 6.944], [5.842, 9.489, 9.379], [8.568, 8.969, 9.294], [8.286, 9.692, 6.764], [9.982, 2.592, 0.033], [2.013, 1.186, 8.222], [3.933, 0.666, 10.434], [10.129, 6.399, 6.491], [0.215, 7.819, 3.784], [1.067, 8.607, 0.933], [0.046, 9.396, 5.836], [4.252, 1.859, 7.092], [6.51, 10.42, 4.43], [3.112, 8.967, 9.809], [4.23, 2.397, 4.361], [9.405, 3.637, 6.008], [6.849, 8.644, 2.506], [9.025, 6.831, 1.903], [1.498, 1.417, 5.587], [7.583, 4.956, 3.937], [3.614, 0.542, 2.129], [7.739, 4.676, 0.196], [2.063, 6.073, 2.238], [7.768, 4.323, 8.25], [5.669, 10.362, 7.0], [1.53, 4.267, 5.574], [8.976, 10.385, 2.224], [1.966, 3.332, 10.344], [5.166, 7.766, 4.295], [3.878, 10.55, 4.596], [7.517, 7.099, 7.529], [5.804, 2.916, 10.255], [6.142, 0.359, 1.745], [7.802, 0.535, 10.263], [2.581, 6.995, 4.669], [1.227, 10.616, 3.223], [4.032, 6.298, 0.548], [3.937, 3.748, 1.142], [6.23, 3.034, 2.223]], "Y": [[8.015, 2.621, 9.837], [2.059, 9.124, 4.627], [7.56, 9.465, 0.623], [9.421, 4.428, 1.632], [3.988, 10.75, 8.437], [5.544, 3.614, 8.019], [8.602, 1.788, 6.475], [6.361, 8.525, 5.997], [10.702, 3.013, 4.396], [3.871, 5.93, 6.181], [10.678, 0.923, 1.811], [8.095, 5.345, 6.07], [7.619, 1.315, 3.12], [9.32, 9.494, 4.289]]}}, "run_times": ["melt and quench on the learned potential PET-MAD-S 1.6 (with VASP's single points, to correct its pressure), 6 runs (98 atoms): 9,287 to 13,028 s each on 4 vCPUs (AMD EPYC).", "r²SCAN+rVV10 relaxation in VASP, 6 runs (98 atoms): 363 to 1,886 s each on 16 vCPUs (AMD EPYC).", "r²SCAN response to a field in VASP, 4 runs (98 atoms): 1,903 to 3,560 s each on 16 vCPUs (AMD EPYC).", "r²SCAN+rVV10 force constants in VASP, 4 runs (98 atoms): 875 to 1,167 s each on 16 vCPUs (AMD EPYC).", "r²SCAN+rVV10 elastic constants in VASP, 4 runs (98 atoms): 1,162 to 1,519 s each on 16 vCPUs (AMD EPYC).", "HSE06 levels in VASP, 4 runs (98 atoms): 261 to 388 s each on 16 vCPUs (AMD EPYC).", "r²SCAN optical spectrum in VASP, 4 runs (98 atoms): 696 to 901 s each on 16 vCPUs (AMD EPYC, Intel Xeon).", "r²SCAN+rVV10 elastic constants in VASP, with no result, 2 runs: 1,074 to 1,345 s each on 16 vCPUs (AMD EPYC)."]}